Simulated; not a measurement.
{"material": "amorphous Hf₅₄Si₃₃Al₁₃ oxide", "family": "amorphous high-κ oxides", "design": {"base": "Hf", "second": "Si", "second_percent": 33, "third": "Al", "third_percent": 13, "fourth": null, "fourth_percent": 0, "nitrogen": 0}, "nominal_atomic_percent": {"Al": 4.43, "Hf": 18.4, "O": 65.93, "Si": 11.24}, "method": "One cell of this glass, which learned potentials quenched from the melt and DFT then relaxed. One cell's values scatter about the glass's. Springs kept the hot anions from pairing. So fast a quench leaves more disorder than a real glass has, and the composition may really crystallise or unmix. VASP then calculated the cells in r²SCAN+rVV10 at one k-point, without spin. A cell counts as relaxed if no force is over 0.15 eV/Å. A learned potential proposes how the ions follow a strain or a field, and directions in which it slides are pinned. That can leave one cell's modulus a fifth too high. The moduli are Voigt's averages, an upper bound. Neighbours are counted within 1.32 times the cation's usual distance to its three nearest anions, and their means are over the cations. The mean bond length averages each kind of bond's median. The formation energy is from the elements' crystals and molecules, whose runs had their own cutoff and k-meshes, with no correction. The electrons' responses are plain r²SCAN's. The spectrum is of independent electrons on a finer mesh, with the empty bands raised by HSE06's shift. Tauc's line is fitted where α is 30,000 to 200,000 per cm, and no gap is given where it ends well below the cells' lowest transitions. The index is at 633 nm, from ε∞ in a finite field, with that spectrum's dispersion.", "check_against_measurements": {"summary": "Against measurements on dense films and bulk glasses of oxides and oxynitrides, this method's mean error, and its root-mean-square error in a change, were: density 1% low and 5% (45 cases); Young's modulus 18% low and 21% (29 cases); index 1% high and 3% (34 cases); dielectric constant κ 3% low and 37% (76 cases); Tauc gap 13% low and 23% (31 cases, and 1 with no value). Over amorphous materials of all sorts, they were 1% high and 2% for 50 bond lengths, and 1% high and 13% for 53 coordination numbers. No formation energy or thermal conductivity was compared.", "properties": {"density": {"bar": "met", "least_change_taken_as_resolved": "12%"}, "Young's modulus": {"bar": "missed, with an error in a change of 21% (23% among films), against a bar of 11% and 64% for predicting no change", "least_change_taken_as_resolved": "26%"}, "refractive index": {"bar": "missed, with an error in a change of 4.1% among films, against a bar of 3.5% and 19% for predicting no change", "least_change_taken_as_resolved": "7%"}, "dielectric constant κ": {"bar": "missed, with an error in a change of 37% (45% among films), against a bar of 15% and 90% for predicting no change", "least_change_taken_as_resolved": "57%"}, "Tauc gap": {"bar": "missed, with an error in a change of 23%, against a bar of 9% and 39% for predicting no change", "least_change_taken_as_resolved": "26%"}, "mean bond length": {"bar": "missed, with an error in a change of 2.7% among films, against a bar of 2% and 22% for predicting no change", "least_change_taken_as_resolved": "4%"}, "mean coordination number": {"bar": "missed, with an error in a change of 13% (15% among films), against a bar of 10% and 69% for predicting no change", "least_change_taken_as_resolved": "17%"}}}, "atoms_in_the_cell": {"Al": 4, "Hf": 18, "O": 64, "Si": 11}, "density_g_per_cm3": 6.24, "youngs_modulus_gpa": 104.112, "mean_coordination": 5.091, "mean_bond_length_angstrom": 1.953, "formation_energy_ev_per_atom": -3.36, "static_dielectric_constant": 10.803, "refractive_index": 1.835, "tauc_gap_ev": 5.931, "bulk_modulus_gpa": 76.271, "shear_modulus_gpa": 40.908, "electronic_dielectric_constant": 3.293, "hse06_gap_between_levels_at_gamma_ev": 5.617, "failures": [], "structure_from_the_learned_potential": {"cubic_cell_side_angstrom": 10.778, "positions_angstrom": {"Al": [[6.577, 6.554, 9.357], [2.119, 2.83, 10.14], [0.785, 5.193, 0.916], [10.214, 5.016, 3.808]], "Hf": [[8.319, 5.251, 1.111], [0.412, 9.465, 1.007], [4.256, 1.412, 1.663], [10.057, 7.209, 9.321], [1.182, 4.762, 6.237], [2.992, 7.465, 2.596], [1.915, 2.866, 3.055], [3.988, 8.832, 10.525], [7.39, 9.09, 0.177], [4.568, 4.108, 4.541], [7.072, 1.464, 4.649], [3.565, 5.304, 10.519], [4.791, 3.773, 7.966], [1.598, 0.025, 4.463], [9.033, 10.072, 3.323], [10.272, 1.999, 5.998], [7.794, 7.171, 4.003], [1.104, 9.398, 7.381]], "O": [[4.227, 2.705, 6.198], [7.107, 6.549, 7.571], [7.968, 3.572, 2.022], [5.837, 8.158, 9.811], [0.188, 10.378, 2.868], [1.762, 7.458, 7.308], [0.943, 7.873, 2.849], [5.332, 5.092, 6.279], [2.586, 7.027, 4.513], [8.291, 5.758, 5.432], [4.479, 7.12, 1.031], [5.358, 0.473, 3.196], [2.702, 9.704, 8.803], [5.833, 0.614, 5.912], [7.036, 9.146, 3.245], [7.908, 10.549, 9.845], [3.718, 3.4, 9.596], [2.638, 0.814, 2.945], [8.394, 4.27, 7.825], [0.685, 3.169, 7.168], [2.378, 4.105, 4.728], [9.206, 8.426, 4.381], [0.606, 0.347, 6.446], [5.097, 5.498, 9.011], [9.944, 6.163, 7.554], [8.152, 2.302, 6.287], [10.291, 8.895, 8.254], [1.546, 4.465, 10.262], [10.046, 5.629, 0.159], [3.958, 2.991, 2.985], [9.113, 5.985, 2.905], [0.762, 1.832, 4.356], [2.332, 5.896, 1.373], [8.224, 7.58, 9.904], [6.854, 6.527, 2.053], [3.165, 7.108, 9.489], [6.219, 7.425, 5.215], [8.678, 1.922, 0.292], [6.037, 1.969, 1.003], [6.292, 3.203, 4.311], [1.87, 1.416, 9.202], [0.977, 8.941, 5.295], [3.915, 0.253, 10.554], [7.268, 5.289, 10.311], [10.283, 3.867, 5.095], [0.239, 6.216, 4.903], [2.543, 9.011, 1.129], [9.072, 1.737, 8.556], [9.08, 9.184, 1.363], [2.417, 2.459, 1.05], [4.225, 0.967, 8.007], [7.868, 1.011, 2.646], [4.481, 7.407, 7.197], [9.004, 0.609, 4.836], [6.416, 2.716, 8.319], [10.503, 0.11, 10.475], [0.525, 7.908, 10.627], [5.588, 9.622, 1.149], [2.861, 5.197, 7.499], [3.192, 0.179, 5.696], [4.323, 8.799, 3.307], [4.629, 5.817, 3.317], [5.008, 4.685, 0.982], [0.439, 4.274, 2.447]], "Si": [[7.573, 2.112, 1.466], [5.337, 5.966, 1.87], [9.137, 0.837, 9.965], [8.509, 5.647, 7.003], [5.552, 9.678, 2.831], [3.153, 0.481, 9.115], [5.742, 6.662, 6.5], [4.355, 1.043, 6.374], [1.056, 7.545, 4.455], [3.115, 6.794, 7.853], [7.936, 2.725, 7.837]]}}, "structure_relaxed_by_dft": {"cubic_cell_side_angstrom": 10.738, "positions_angstrom": {"Al": [[6.567, 6.515, 9.315], [2.077, 2.828, 10.086], [0.785, 5.179, 0.923], [10.135, 4.996, 3.808]], "Hf": [[8.295, 5.237, 1.095], [0.435, 9.392, 1.016], [4.228, 1.448, 1.649], [10.044, 7.147, 9.26], [1.133, 4.786, 6.255], [2.989, 7.435, 2.599], [1.891, 2.88, 3.057], [3.987, 8.804, 10.479], [7.378, 9.014, 0.211], [4.521, 4.11, 4.53], [7.041, 1.471, 4.613], [3.562, 5.275, 10.485], [4.752, 3.748, 7.933], [1.598, 0.034, 4.443], [9.018, 10.049, 3.311], [10.229, 1.997, 6.002], [7.769, 7.171, 3.973], [1.087, 9.359, 7.351]], "O": [[4.203, 2.688, 6.161], [7.098, 6.528, 7.531], [7.952, 3.565, 2.03], [5.823, 8.105, 9.785], [0.206, 10.359, 2.851], [1.718, 7.388, 7.295], [0.924, 7.852, 2.821], [5.314, 5.077, 6.256], [2.557, 7.0, 4.508], [8.255, 5.72, 5.377], [4.455, 7.098, 1.029], [5.348, 0.504, 3.182], [2.697, 9.655, 8.765], [5.829, 0.602, 5.889], [7.02, 9.132, 3.233], [7.884, 10.482, 9.842], [3.696, 3.373, 9.569], [2.647, 0.838, 2.945], [8.349, 4.244, 7.796], [0.676, 3.174, 7.179], [2.356, 4.116, 4.726], [9.199, 8.399, 4.378], [0.605, 0.347, 6.442], [5.08, 5.474, 8.971], [9.947, 6.08, 7.486], [8.103, 2.3, 6.255], [10.224, 8.843, 8.208], [1.539, 4.477, 10.212], [10.017, 5.602, 0.144], [3.93, 3.026, 2.951], [9.085, 5.995, 2.876], [0.763, 1.835, 4.367], [2.334, 5.852, 1.397], [8.216, 7.52, 9.876], [6.842, 6.556, 2.007], [3.15, 7.078, 9.462], [6.205, 7.428, 5.194], [8.673, 1.922, 0.28], [6.022, 1.973, 0.98], [6.251, 3.202, 4.282], [1.844, 1.406, 9.155], [0.972, 8.915, 5.28], [3.891, 0.261, 10.522], [7.246, 5.233, 10.255], [10.224, 3.858, 5.103], [0.209, 6.198, 4.879], [2.548, 8.973, 1.133], [9.04, 1.705, 8.509], [9.071, 9.11, 1.374], [2.376, 2.47, 1.041], [4.215, 0.966, 7.983], [7.853, 1.001, 2.62], [4.457, 7.388, 7.169], [8.989, 0.615, 4.819], [6.374, 2.685, 8.301], [10.482, 0.08, 10.435], [0.547, 7.855, 10.562], [5.568, 9.581, 1.146], [2.866, 5.157, 7.485], [3.185, 0.158, 5.683], [4.299, 8.788, 3.313], [4.635, 5.827, 3.317], [5.011, 4.666, 0.988], [0.412, 4.265, 2.447]], "Si": [[7.557, 2.11, 1.446], [5.333, 5.96, 1.862], [9.116, 0.811, 9.925], [8.479, 5.602, 6.949], [5.528, 9.665, 2.825], [3.134, 0.478, 9.08], [5.726, 6.65, 6.471], [4.35, 1.03, 6.348], [1.021, 7.524, 4.432], [3.102, 6.759, 7.831], [7.89, 2.697, 7.813]]}}, "run_times": ["melt and quench on the learned potential PET-MAD-S 1.6 (with VASP's single points, to correct its pressure), 6 runs (97 to 102 atoms): 6,231 to 6,457 s each on 4 vCPUs (AMD EPYC).", "r²SCAN+rVV10 relaxation in VASP, 6 runs (97 to 102 atoms): 443 to 761 s each on 16 vCPUs (AMD EPYC).", "r²SCAN response to a field in VASP, 4 runs (97 to 102 atoms): 689 to 2,047 s each on 16 vCPUs (AMD EPYC, Intel Xeon).", "r²SCAN+rVV10 force constants in VASP, 4 runs (97 to 102 atoms): 595 to 648 s each on 16 vCPUs (AMD EPYC, Intel Xeon).", "r²SCAN+rVV10 elastic constants in VASP, 6 runs (97 to 102 atoms): 704 to 1,440 s each on 16 vCPUs (AMD EPYC, Intel Xeon).", "HSE06 levels in VASP, 4 runs (97 to 102 atoms): 222 to 338 s each on 16 vCPUs (AMD EPYC, Intel Xeon).", "r²SCAN optical spectrum in VASP, 4 runs (97 to 102 atoms): 472 to 716 s each on 16 vCPUs (AMD EPYC, Intel Xeon).", "r²SCAN response to a field in VASP (again, by damped steps, as the Born charges had missed their sum rule) (97 atoms): 1,391 s on 16 vCPUs (Intel Xeon)."]}